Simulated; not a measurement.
{"formula": "ScBe3As3", "space_group": "R-3", "property": "Bader charges", "method": {"name": "r²SCAN, with Bader's analysis of the density", "program": "our DFT code", "known_error": "In our tests on over 100 crystals, our DFT code's and VASP's mean charges of an element differed by 0.01 e in the median, and by about 0.3 e at most, in perchlorates, where our DFT code's match a calculation with all the electrons."}, "notes": ["A Bader charge is not an oxidation state: in a salt it's usually smaller, and in an alloy it also counts how the atoms share the space.", "Our own script averages the atoms' charges, and gives any maximum of the density on a bond between two like atoms of a non-metal or metalloid to those atoms."], "caution": "The crystal's structure or ground state is in some doubt; see the notes after the results.", "structure": {"cell": {"a": 6.52, "c": 18.899}, "sites": [["Sc", "6c", 0, 0, 0.1662], ["Be", "18f", -0.0005, 0.3295, 0.9571], ["As", "18f", 0.0016, 0.3319, 0.4133]], "relaxed_in": "r²SCAN", "starting_structure": "a calculated one from the Alexandria database"}, "values": {"mean_charges_e": {"Sc": 1.69, "Be": 1.58, "As": -2.14}, "mean_basin_volumes_Å3": {"Sc": 10.9, "Be": 2.6, "As": 32.4}}, "ground_state": {"method": "r²SCAN", "program": "our DFT code", "energy_above_hull_meV_per_atom": 0, "magnetic_order": "none"}, "notes_on_the_results": {"notes": ["The remaining notes are on the crystal's structure and ground state.", "In r²SCAN, a gap as narrow as this crystal's is often half the real one, or less."]}, "run_times": {"this_property": ["Our DFT code, r²SCAN single point with Bader charges (14 atoms, 196 k-points): 27 s on 4 vCPUs (Intel Xeon)."]}}